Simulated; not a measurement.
{"formula": "Sc2MgC", "space_group": "R-3m", "property": "magnetic moments under pressure", "method": {"name": "r²SCAN, from cells of slightly less and more volume with the shape and atoms relaxed, at 0 K", "program": "dft", "known_error": "In our tests of r²SCAN on three strongly magnetic metals, the net moment's fall with pressure was within 12% of the measured one in two of them, but three times too small in YFe₂, and in 29 crystals whose d ln m/d ln V was 1 or more, another meta-GGA found no magnetic order in half, and typically differed by a factor of two in the rest."}, "caution": "The crystal's structure or ground state is in some doubt; see the notes after the results.", "values": {"log_moment_slope_with_log_volume": 0.7, "hydrostatic_bulk_modulus_GPa": 66.2}, "structure": {"cell": {"a": 3.317, "c": 24.285}, "sites": [["Sc", "6c", 0, 0, 0.2171], ["Mg", "3a", 0, 0, 0], ["C", "3b", 0, 0, 0.5]], "relaxed_in": "r²SCAN", "starting_structure": "a calculated one from the Alexandria database"}, "ground_state": {"method": "r²SCAN", "program": "dft", "energy_above_hull_meV_per_atom": 0, "magnetic_order": "antiferromagnetic"}, "notes_on_the_results": {"notes": ["With 2% less and more volume (steps of 0.02 in ln V), and the shape and atoms relaxed, in the same magnetic order, the pressure changes by +1.38 and −1.27 GPa, which is a bulk modulus of 66.2 GPa. Each 1% of volume changes a by 0.28% and c by 0.44%.", "The integral of the spin density's size, which is 0.22 μB per atom, changes by −1.37% when squeezed and by +1.44% when stretched, so d ln m/d ln V is 0.70.", "The remaining notes are on the crystal's structure and ground state.", "Only some starts reach its moments, and DFT often gives such a metal moments that the real one lacks, so this one's may not be real."]}, "run_times": {"this_property": ["r²SCAN relaxation in a fixed cell, 5 runs (8 atoms, 625 k-points, spin-polarised): from 12 s (2 steps) to 40 s (1 step) on 16 vCPUs (Intel Xeon), summing to 1.9 min."]}}